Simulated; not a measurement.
{"formula": "PbS3", "space_group": "P2_1/m", "property": "band gap under pressure", "method": {"name": "r²SCAN+rVV10, from cells of slightly less and more volume with the shape and atoms relaxed, at 0 K", "program": "dft", "known_error": "In our tests of r²SCAN on nine mostly stiff crystals without moments, the gap's dE/d ln V was on average 1.0 eV from the measured one and its dE/dP 7 meV per GPa, though a soft crystal's error per GPa can be many times that."}, "notes": ["Its molecules, chains or layers are only weakly bound to one another, so the modulus, and any slope per GPa, is rough.", "The slopes leave out spin–orbit coupling, which can change them.", "The remaining notes are on the crystal's structure and ground state.", "Without spin–orbit coupling, the gap in r²SCAN+rVV10 of a compound of Pb, Bi or Po can be far wider than the real one, as it is in PbTe and Bi₂Te₃."], "structure": {"cell": {"a": 5.619, "b": 4.015, "c": 9.341, "beta": 105.21}, "sites": [["Pb", "2e", 0.1986, 0.25, 0.3607], ["S", "2e", 0.3483, 0.25, 0.861], ["S", "2e", 0.6947, 0.25, 0.9429], ["S", "2e", 0.7241, 0.25, 0.4414]], "relaxed_in": "r²SCAN+rVV10", "starting_structure": "a calculated one from the Alexandria database"}, "values": {"gap_slope_with_pressure_meV_per_GPa": -156, "gap_slope_with_log_volume_eV": 2.73, "least_direct_gap_slope_with_log_volume_eV": 2.7, "hydrostatic_bulk_modulus_GPa": 17.5}, "ground_state": {"method": "r²SCAN+rVV10", "program": "dft", "energy_above_hull_meV_per_atom": 84, "band_gap_eV": 0.36, "band_gap_with_spin_orbit_eV": 0.37, "magnetic_order": "none"}, "notes_on_the_results": {"notes": ["With 1% less and more volume (steps of 0.01 in ln V), and the shape and atoms relaxed, the pressure changes by +0.18 and −0.17 GPa, which is a bulk modulus of 17.5 GPa. Each 1% of volume changes a by 0.31%, b by −0.05% and c by 0.66%, and the angles too.", "The r²SCAN+rVV10 gap changes by −27 meV when squeezed and by +27 meV when stretched, so dE/d ln V is 2.73 eV and dE/dP is −155.7 meV per GPa.", "The least direct gap changes by −27 meV when squeezed and by +27 meV when stretched, so its dE/d ln V is 2.70 eV and its dE/dP is −153.8 meV per GPa."]}, "run_times": {"this_property": ["r²SCAN+rVV10 relaxation in a fixed cell, 9 runs (8 atoms, 180 k-points): from 7 s (1 step) to 18 s (7 steps) on 16 vCPUs (AMD EPYC), summing to 99 s.", "r²SCAN+rVV10 single point with band energies, 3 runs (8 atoms, 120 k-points, bands at 90 k-points): 7 to 9 s each on 16 vCPUs (AMD EPYC), summing to 23 s.", "Together these used 33 vCPU-minutes."]}}